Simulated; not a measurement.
{"formula": "NH4CoBr3", "space_group": "P-1", "property": "Bader charges", "method": {"name": "r²SCAN+U+rVV10 (U = 2.3 eV on Co), with Bader's analysis of the density", "program": "our DFT code", "known_error": "In our tests on over 100 crystals, our DFT code's and VASP's mean charges of an element differed by 0.01 e in the median, and by about 0.3 e at most, in perchlorates, where our DFT code's match a calculation with all the electrons."}, "notes": ["A Bader charge is not an oxidation state: in a salt it's usually smaller, and in an alloy it also counts how the atoms share the space.", "Our own script averages the atoms' charges, and gives any maximum of the density on a bond between two like atoms of a non-metal or metalloid to those atoms.", "The remaining notes are on the crystal's structure and ground state.", "In our tests on five chlorides and bromides, the gap in r²SCAN with a U was up to 1.5 eV too narrow.", "r²SCAN+U+rVV10 can choose the wrong magnetic order, or give one to a crystal that really has none."], "values": {"mean_charges_e": {"N": -1.14, "H": 0.49, "Co": 1.13, "Br": -0.65}, "mean_basin_volumes_Å3": {"N": 16.1, "H": 3.2, "Co": 11.3, "Br": 34.9}}, "structure": {"cell": {"a": 7.272, "b": 6.304, "c": 7.364, "alpha": 88.62, "beta": 59.59, "gamma": 84.04}, "sites": [["N", "2i", 0.1665, 0.7172, 0.6569], ["H", "2i", 0.0262, 0.7417, 0.8002], ["H", "2i", 0.1515, 0.7976, 0.5412], ["H", "2i", 0.1982, 0.5575, 0.6164], ["H", "2i", 0.2926, 0.7639, 0.6672], ["Co", "1d", 0.5, 0, 0], ["Co", "1e", 0.5, 0.5, 0], ["Br", "2i", 0.1697, 0.7914, 0.1917], ["Br", "2i", 0.3076, 0.2787, 0.87], ["Br", "2i", 0.3694, 0.2568, 0.3259]], "relaxed_in": "r²SCAN+U+rVV10 (U = 2.3 eV on Co)", "starting_structure": "a calculated one from the Alexandria database"}, "ground_state": {"method": "r²SCAN+U+rVV10", "program": "our DFT code", "energy_above_hull_meV_per_atom": 10, "magnetic_order": "antiferromagnetic"}, "notes_on_the_results": {"notes": ["The remaining notes are on the crystal's structure and ground state.", "The crystal's relaxation began in space group P-1 with 36 atoms in the primitive cell, and ended within 0.03 Å of a smaller cell in that group."]}, "run_times": {"this_property": ["Our DFT code, r²SCAN+U+rVV10 single point with Bader charges (36 atoms, 72 k-points, spin-polarised): 6.9 min on 16 vCPUs (Intel Xeon)."]}}